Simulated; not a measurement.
{"formula": "Ca2InGaTe5", "space_group": "Cmc2_1", "property": "spin–orbit splittings at the band edges", "method": {"name": "r²SCAN with spin–orbit coupling", "program": "dft", "known_error": "In our tests on 11 semiconductors with no atom heavier than tellurium, r²SCAN's split-off energies were typically 5% under the measured ones (in Carrier and Wei, arXiv:cond-mat/0403409), while its gaps are usually too narrow, and its spin splittings have had only one test against measurement (Sakano et al., arXiv:1205.3005)."}, "notes": ["The bands, and so the gap, were made self-consistent with spin–orbit coupling, with no atom moved.", "Coordinates of k are in the reciprocal axes of the conventional cell.", "The remaining notes are on the crystal's structure and ground state.", "Without spin–orbit coupling, a narrow gap in r²SCAN+rVV10 of a compound of Sb, Te, Hg or Tl can be too wide as well as too narrow.", "With spin–orbit coupling a gap in r²SCAN+rVV10 is usually too narrow, so it needn't be nearer the real one than the gap without."], "structure": {"cell": {"a": 4.212, "b": 20.133, "c": 13.049}, "sites": [["Ca", "4a", 0, 0.1091, 0], ["Ca", "4a", 0, 0.1161, 0.3722], ["In", "4a", 0, 0.2271, 0.6453], ["Ga", "4a", 0, 0.4344, 0.22], ["Te", "4a", 0, 0.0431, 0.6054], ["Te", "4a", 0, 0.2795, 0.9888], ["Te", "4a", 0, 0.3129, 0.2951], ["Te", "4a", 0, 0.3649, 0.6796], ["Te", "4a", 0, 0.4951, 0.3937]], "relaxed_in": "r²SCAN+rVV10", "starting_structure": "a calculated one from the Alexandria database"}, "values": {"r²SCAN_gap_without_the_coupling_eV": 0.81, "r²SCAN_gap_with_the_coupling_eV": 0.61, "valence_top_at": "Γ", "conduction_bottom_at": "near k = (0.46, 0.54, 0)", "valence_spin_splitting_meV": 0, "valence_spin_splitting_coefficient_α_eV_Å": 0.06, "conduction_spin_splitting_meV": 15, "conduction_spin_splitting_coefficient_α_eV_Å": 0.18}, "ground_state": {"method": "r²SCAN+rVV10", "program": "dft", "energy_above_hull_meV_per_atom": 68, "magnetic_order": "none"}, "notes_on_the_results": {"notes": ["Without the coupling, neither edge is a threefold level that lies clear of the other bands, so no split-off energy is given.", "Spins at the valence edge: the band's two branches lie within 1 meV of each other. Near Γ they part by 2αk, with a linear coefficient α of 0.06 eV Å along [0 1 0], under 0.05 along [1 0 0], and next to nothing at right angles to both. The spins circle round the point at right angles to k, in Rashba's pattern. Their component along any one axis makes up at most 65% of their squared length, with each direction of k weighted by its splitting squared. Rashba's pattern makes up 98% of the spins' squared length, with the same weights.", "Spins at the conduction edge: the band's two branches lie 15 meV apart. The edge lies 0.064 Å⁻¹ from the zone-boundary point k = (0.5, 0.5, 0), where time reversal makes them meet, and 5.4 meV lower than the band there. Near that point they part by 2αk, with a linear coefficient α of 0.18 eV Å roughly across [3 1 0] and next to nothing along it. The spins point towards the point or away from it, in a radial pattern. Their component along any one axis makes up at most 51% of their squared length, with each direction of k weighted by its splitting squared. Rashba's pattern makes up 10% of the spins' squared length, with the same weights."]}, "run_times": {"this_property": ["r²SCAN single point, 2 runs (18 atoms): 26 s (20 k-points) and 63 s (80 k-points) on 4 vCPUs (AMD EPYC).", "r²SCAN single point with band energies, 2 runs (18 atoms, 80 k-points): 35 s (bands at 27 k-points) and 40 s (bands at 69 k-points) on 16 vCPUs (AMD EPYC).", "r²SCAN+SOC single point with band energies (18 atoms, 40 k-points, with a search for the band edges over many further k-points): 3.0 min on 16 vCPUs (AMD EPYC).", "Together these used 73 vCPU-minutes."]}}